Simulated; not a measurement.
{"formula": "Sm3MnAlS7", "space_group": "P6_3", "property": "surface energy and band edges", "of": {"face": "(1 1 -2 0)", "termination": "Sm, with SmS2 at 0.70 Å beneath it as cut"}, "method": {"name": "r²SCAN on a slab, with HSE06 for the band edges that are marked so", "program": "our DFT code", "known_error": "Magnets with a gap are untested, and on ten faces of other crystals ionisation energies were on average 0.8 eV too low in r²SCAN and 0.4 eV off in HSE06, and up to 1.7 and 1.1 too low."}, "notes": ["The slab was started in the crystal's magnetic order, and no other was tried at the face.", "The band edges are the crystal's own, and leave out the face's states in the gap.", "The moments are sizes, for each element's outermost atoms, however deep those lie. Each is within a sphere whose radius is about 0.4 of its atom's shortest bond, so a change in that bond at the face changes the value by that alone.", "The cut isn't flat, but goes round some atoms.", "The slab's atoms weren't shaken in DFT, so any distortion that orders the orbitals at the face may have been missed. In our tests with a U on six faces whose ions have a choice of orbitals, shaking lowered two surface energies, by 12 and 23%.", "The band edges leave out the 4f levels of Sm, which may really lie in the gap and set the ionisation energy or the affinity.", "The slab is bare and stoichiometric. A learned potential (PET-OMat) chose its cut and starting positions, from which r²SCAN relaxed it, with its middle held. A reconstruction may have been missed.", "The remaining notes are on the crystal's structure and ground state.", "Sm is calculated as trivalent, with its 4f electrons held in the core, so their moment and levels are left out. Its PAW file is pslibrary's, regenerated with an added f projector that was set by agreement with VASP.", "Sm's empty 4f level may really lie below the conduction band, and narrow the gap.", "r²SCAN can choose the wrong magnetic order, or give one to a crystal that really has none."], "caution": "Some of these results are doubtful; see the notes after them.", "values": {"surface_energy_J_per_m2": 0.82, "ionisation_energy_eV": 4.02, "electron_affinity_eV": 2.16, "ionisation_energy_hse06_eV": 4.6, "electron_affinity_hse06_eV": 1.76, "gap_at_face_eV": 1.74, "filled_surface_states_above_valence_top_eV": 0.12, "tensile_surface_stress_averaged_over_directions_N_per_m": 0.2, "outer_atoms_move_out_from_slab_middle_A": {"Sm": -0.44}, "moment_within_spheres_of_topmost_atoms_μB": {"Mn": 4.16}, "their_moment_within_spheres_in_the_crystal_μB": {"Mn": 4.2}}, "structure": {"cell": {"a": 9.856, "c": 6.156}, "sites": [["Sm", "6c", 0.15, 0.3784, 0], ["Mn", "2a", 0, 0, 0.3104], ["Al", "2b", "1/3", "2/3", 0.4221], ["S", "2b", "1/3", "2/3", 0.784], ["S", "6c", 0.0954, 0.5745, 0.2715], ["S", "6c", 0.0991, 0.2397, 0.5751]], "relaxed_in": "r²SCAN", "starting_structure": "a calculated one from the Materials Project", "slab": {"atoms": 120, "thickness_A": 24.6, "surface_cell": {"a": 6.16, "b": 17.07, "gamma": 90.0}}}, "ground_state": {"method": "r²SCAN", "program": "our DFT code", "energy_above_hull_meV_per_atom": 0, "magnetic_order_without_4f_moments": "antiferromagnetic"}, "notes_on_the_results": {"notes": ["Those differ slightly, which adds to the error of any difference between the runs, and can by itself fail a check.", "The cut breaks 13.3 Sm–S (2.80 to 3.03 Å) bonds per nm², besides 1.9 Sm–Mn (3.46 Å) contacts, for the two new faces together.", "Another cut of this face gives 0.85 J/m².", "The remaining notes are on the crystal's structure and ground state.", "Without a U, the gap in r²SCAN of a compound with moments on an open d shell can be several times too narrow."]}, "run_times": {"this_property": ["The learned potential PET-OMat, first guess at the structure, which DFT may not use (24 atoms): 12 s on 4 vCPUs (Intel Xeon).", "The learned potential PET-OMat, screening and relaxations of candidate slabs, 6 runs: from 67 s (at most 96 atoms, 1 face) to 3.5 min (at most 96 atoms, 13 faces) on 16 vCPUs, summing to 12 min.", "Our DFT code, r²SCAN single point, 21 runs (spin-polarised): from 9 s (24 atoms, 36 k-points) to 9.8 min (120 atoms, 6 k-points, cell with vacuum) on 16 vCPUs, summing to 71 min.", "Our DFT code, r²SCAN single point, 2 runs (120 atoms, 30 k-points, spin-polarised, cell with vacuum): 28 to 40 min each on 32 vCPUs.", "Our DFT code, r²SCAN relaxation in a fixed cell, 6 runs (spin-polarised, cell with vacuum): from 1.9 min (48 atoms, 6 k-points, 6 steps) to 4.6 min (120 atoms, 3 k-points, 6 steps) on 16 vCPUs (Intel Xeon), summing to 19 min.", "Our DFT code, r²SCAN single point with band energies, 4 runs (spin-polarised): from 19 s (24 atoms, 36 k-points, bands at 1 k-point) to 18 min (120 atoms, 8 k-points, bands at 17 k-points, cell with vacuum) on 16 vCPUs, summing to 30 min.", "Our DFT code, HSE06 single point with band energies (24 atoms, 36 k-points, bands at 2 k-points, spin-polarised): 10 min on 16 vCPUs (AMD EPYC).", "Our DFT code, HSE06 single point (48 atoms, 4 k-points, spin-polarised, cell with vacuum): 34 min on 16 vCPUs (AMD EPYC).", "Our DFT code, HSE06 single point, 2 runs (72 atoms, 2 k-points, spin-polarised, cell with vacuum): 26 to 45 min each on 32 vCPUs.", "Our DFT code, r²SCAN single point, 2 runs (72 atoms, spin-polarised, cell with vacuum): 10 min (9 k-points) and 15 min (36 k-points) on 16 vCPUs (Intel Xeon).", "Together these used 128 vCPU-hours.", "These runs were for 8 cuts of its faces together."]}}